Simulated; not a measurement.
{"formula": "Rb2Ce2ScS6", "space_group": "C2/m", "property": "orbital make-up of the electronic states", "method": {"name": "r²SCAN+rVV10, with Löwdin's projections of the states", "program": "our DFT code", "known_error": "In our tests on 61 crystals, our DFT code and VASP agreed within 0.05 eV on a centre and 1 point on a share nine times in ten, but another choice of orbitals often changes a share by 10 to 60% of itself, and typically moves a centre by 0.1 eV, or by 0.3 for an early metal's d and 0.7 for a metal's p."}, "notes": ["Our DFT code projects the states on free atoms' orbitals, made orthogonal by Löwdin's method, and our own script averages over energy, so counts and shares are approximate.", "A shell's centre is the mean energy of the middle 80% of its filled states, over all its element's atoms, and its marks are the means around their 10% and 90% points. Its count includes its share of the bonds, so a formally empty shell has one too.", "Energies are from the Fermi level, and states are counted down to −12 eV, or −17 for Rb 4p, Ce 5d, Sc 3d and S 3p. A shell may have gaps between its marks, so its centre is a mean and needn't be a level. Weight in a distant band can pull a mark far out, and the centre too.", "Densities of states are of both spins, and are converged to about 5%, except beside narrow peaks and in dips. Those at the Fermi level are averaged over about 0.1 eV, so beside a steep edge they take in its tail.", "The empty d shell of Rb isn't projected on, though those of Ca, Sr and Ba are. So the other atoms' figures take in part of that weight, and can read up to about a fifth higher than they would beside one of those three.", "Most metals' empty p shells aren't projected on, so their neighbours' counts and shares take in part of that weight.", "The d shells of Ce and Sc are wide enough to take in part of the neighbours' states, so their weight in the filled states and at the Fermi level can be too high.", "These states are calculated without spin–orbit coupling, which would split Ce 4f and Rb 4p.", "The remaining notes are on the crystal's structure and ground state.", "r²SCAN leaves the 4f electron of trivalent Ce at the Fermi level, which can make an insulator a metal. A partly filled 4f shell has several states in r²SCAN, and a calculation can end in one that is up to 0.1 eV per atom above the lowest.", "r²SCAN+rVV10 can give a metal moments that are too large, or that the real one lacks, and can choose the wrong order."], "caution": "The crystal's structure or ground state is in some doubt; see the notes after the results.", "values": {"filled_shells": {"Rb 4p": {"electrons_per_atom": 6.0, "centre_eV": -11.15, "lower_mark_eV": -11.7, "upper_mark_eV": -11.0}, "Ce 5d": {"electrons_per_atom": 2.0, "centre_eV": null, "lower_mark_eV": null, "upper_mark_eV": -2.1}, "Ce 4f": {"electrons_per_atom": 1.1, "centre_eV": -0.92, "lower_mark_eV": -2.4, "upper_mark_eV": 0.0}, "Sc 3d": {"electrons_per_atom": 1.5, "centre_eV": null, "lower_mark_eV": null, "upper_mark_eV": -2.1}, "S 3p": {"electrons_per_atom": 4.8, "centre_eV": -2.5, "lower_mark_eV": -3.6, "upper_mark_eV": -1.6}}, "states_at_the_fermi_level_per_eV_per_atom": 0.93, "mean_states_per_eV_per_atom_in_ranges_from_the_fermi_level": {"−1.5 to 0 eV": 0.17, "−0.3 to 0 eV": 0.3, "0 to 0.3 eV": 0.3, "0 to 1.5 eV": 1.47}, "shares_at_the_fermi_level_percent": {"Ce 4f": 99}, "states_at_the_fermi_level_per_eV_per_atom_of_its_element": {"Ce 5d": 0.008, "Ce 4f": 5.09, "Sc 3d": 0.009, "S 3p": 0.005}}, "structure": {"cell": {"a": 6.977, "b": 11.98, "c": 8.061, "beta": 106.85}, "sites": [["Rb", "4g", 0, 0.1688, 0], ["Ce", "4h", 0, 0.3338, 0.5], ["Sc", "2c", 0, 0, 0.5], ["S", "4i", 0.2506, 0, 0.3139], ["S", "8j", 0.2216, 0.1592, 0.6871]], "relaxed_in": "r²SCAN+rVV10", "starting_structure": "a calculated one from the Alexandria database"}, "ground_state": {"method": "r²SCAN+rVV10", "program": "our DFT code", "energy_above_hull_meV_per_atom": 32, "magnetic_order": "ferromagnetic", "kind_of_order_is_decided_in_this_method": false}, "notes_on_the_results": {"notes": ["Part of Ce 5d lies far down, among the s bands, which pull its lower mark down to −12.3 eV, and can pull its centre too, which comes out at −4.10 eV, so neither is given as a value.", "Part of Sc 3d lies far down, among the s bands, which pull its lower mark down to −8.7 eV, and can pull its centre too, which comes out at −2.98 eV, so neither is given as a value.", "Within 1.5 eV of the Fermi level the density of states, per eV and atom and averaged over about 0.1 eV, is highest (5.46) at +1.20 eV. It stays above half of that from +1.07 to +1.33 eV. Unaveraged, it is under 0.002, as in a gap or a very light band, from about −1.27 to −0.07 eV.", "The remaining notes are on the crystal's structure and ground state.", "The magnetic order is undecided, since the lowest states are too close to rank with confidence.", "The ground state's Fermi level lies less than 0.1 eV above a gap of about 1.3 eV, with 1 electron between them for every 11 atoms, and less than 0.1 eV below a gap of about 0.5 eV, with 1 hole between them for every 11 atoms."]}, "run_times": {"this_property": ["Our DFT code, r²SCAN+rVV10 single point with density of states (11 atoms, 180 k-points, 1,089-point k-mesh for the density of states, spin-polarised): 75 s on 16 vCPUs (AMD EPYC)."]}}